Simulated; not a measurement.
{"formula": "Fe4RuIr5", "space_group": "P4/mmm", "property": "plasma frequency and Fermi velocity", "method": {"name": "r²SCAN", "program": "The DFT code and BoltzTraP2 26.3.1", "known_error": "In our tests on 28 metals, its plasma frequencies missed the measured ones by 13% in the median and were mostly too high, most of all in the magnets Fe and FeSn, at 1.7 and 2.6 times the measured."}, "notes": ["BoltzTraP2 interpolated the bands from 507 irreducible k-points. The sums over the Fermi surface are at 300 K, without spin–orbit coupling. The plasma frequency is Drude's, unscreened. All electrons are taken to have one mean free path λ, which isn't calculated. Correlations that make electrons heavier are left out.", "These are the figures of the magnetic order that is given, and can change much with that order.", "The remaining notes are on the crystal's structure and ground state.", "r²SCAN puts the magnetic metals Cr, Fe and Co too low in energy beside many of their compounds, so one that has been made can seem unstable, most of all where that element is among its competing phases.", "r²SCAN can give a metal moments that are too large, or that the real one lacks, and can choose the wrong order."], "values": {"plasma_frequency_eV": 4.15, "rms_fermi_velocity_1e5_m_per_s": 3.83, "resistivity_times_mean_free_path_1e-16_ohm_m2": 11.9, "lowest_plasma_frequency_eV": 2.75, "highest_plasma_frequency_eV": 4.69, "resistivity_times_mean_free_path_along_best_axis_1e-16_ohm_m2": 9.56, "resistivity_times_mean_free_path_along_worst_axis_1e-16_ohm_m2": 23.8}, "structure": {"cell": {"a": 2.746, "c": 17.741}, "sites": [["Fe", "2g", 0, 0, 0.206], ["Fe", "2g", 0, 0, 0.4018], ["Ru", "1a", 0, 0, 0], ["Ir", "1d", 0.5, 0.5, 0.5], ["Ir", "2h", 0.5, 0.5, 0.1047], ["Ir", "2h", 0.5, 0.5, 0.3025]], "relaxed_in": "r²SCAN", "starting_structure": "a calculated one from the Alexandria database"}, "ground_state": {"method": "r²SCAN", "program": "dft", "energy_above_hull_meV_per_atom": 27, "magnetic_order": "antiferromagnetic"}, "notes_on_the_results": {"notes": ["The plasma frequency is 4.69 eV in the ab plane and 2.75 along c, with a root mean square of 4.15. On their own k-mesh, these sums have 0.60 states per eV and atom at the Fermi level.", "The resistivity times λ is 9.56 × 10⁻¹⁶ Ω m² in the ab plane and 23.8 along c, with a harmonic mean of 11.9."]}, "run_times": {"this_property": ["r²SCAN single point with band energies, 11 runs (20 atoms, 324 k-points, spin-polarised): from 41 s (bands at 44 k-points) to 2.3 min (bands at 253 k-points) on 16 vCPUs, summing to 18 min.", "BoltzTraP2, band interpolation and Boltzmann transport, 4 runs (20 atoms): from 7 s (40 bands, 44 irreducible k-points) to 15 s (42 bands, 507 irreducible k-points) on 4 vCPUs (AMD EPYC), summing to 41 s.", "Together these used 4.9 vCPU-hours."]}}